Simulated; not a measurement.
{"reaction": "[MoF₂(OH)₂(H₂O)₂] + H⁺ + e⁻ ⇌ [MoF₂(OH)(H₂O)₃]", "what": "Reduction of Mo(IV) with 2 × fluoride, at a net charge of 0, to Mo(III), with a proton for each electron", "ligand": {"name": "fluoride", "as_a_neutral_molecule": "HF", "SMILES_without_its_movable_protons,_and_with_its_donors_numbered": "[F-:1]"}, "about": "An equilibrium in water at 25 °C and infinite dilution, of the sort that decides what wet etches, cleans and polishes dissolve and keep in solution. A complex here has one central atom, and is given in its lowest form found, with whatever number of bound waters that has. Ions and ligands are crossed to fill series, so many of these species would really precipitate, polymerise or react further, or form too slowly to be seen, and none of that is considered.", "series": ["Reduction of M(IV) with 2 × fluoride, at a net charge of 0, to M(III), with a proton for each electron", "Reduction of Mo(IV) with 2 × L, at a net charge of 0, to Mo(III), with a proton for each electron", "Reduction of Mo(IV) with n × fluoride, at a net charge of 0, to Mo(III), with a proton for each electron", "Reduction of Mo(IV) with 2 × fluoride, at a net charge of q, to Mo(III), with a proton for each electron"], "method": {"solvent": "There are two models of the water, both inside a continuum. The fuller one gives each solute 12 explicit outer waters, beyond any that are bound to its centre. The other has no outer waters. The continuum has no hydrogen bonds, and hydrates small or highly charged ions too weakly, so without outer waters a reaction that neutralises charge is often too favourable by many powers of ten.", "structures": "The learned potential OrbMol-v2, with a cheap continuum and corrections from DFT, searched the number of bound waters, the donors, the protons' places, the shape and the conformation. The lowest forms were then relaxed in B3LYP-D4 by PySCF, in C-PCM water with SMD's radii, with def2-SVP on H to F, def2-TZVP on heavier atoms (less the main groups' f functions), and diffuse functions on N, chalcogens and halogens. They were ranked by their free energy in ωB97M-V, the main method, less 8 kJ/mol for each bound water, which is our estimate of its gain from outer waters. The lowest was given outer waters, as were any close second and any likely form with one or two more bound waters, which may last only among outer ones. The lowest of those was then taken, by that method and the potential's vibrations, or by DFT's own where those were in doubt. It's used in every method. The model with no outer waters uses the form from which that cluster was begun, which needn't be its own lowest. Except under its clusters, a species is described below as it is with no outer waters.", "outer_waters": "The learned potential searched about 250 arrangements of the outer waters on that form, and B3LYP-D4 relaxed the whole of the likeliest cluster in which the solute keeps its protons and ligands. Its vibrations are from one-sided differences of DFT's forces, less the potential's estimate of their anharmonic error. A solute X has the chemical potential of X(H₂O)₁₂, less that of (H₂O)₁₂ at a twelfth of the liquid's concentration. One minimum so stands for the liquid's many arrangements. Bound waters may come off as it relaxes, which leaves more than 12 outer ones, and those further ones are subtracted at water's own chemical potential. The solute's conformation isn't searched again among the waters, so it may keep an inner hydrogen bond that they would really open. A free ligand, or an ion with only water's ligands, usually has the mean of two or three independent searches. Any CCSD(T) value with outer waters is ωB97M-V's, plus what CCSD(T) changes in the reaction without them, in which each proton is for this counted as H₃O⁺ less H₂O. There is none if a species has another form among the waters.", "free_energies": "All methods share the terms for nuclear motion: a rigid rotor with B3LYP-D4's unscaled harmonic vibrations, from differences of its forces, with Grimme's free-rotor entropy for modes under about 100 cm⁻¹. Small imaginary wavenumbers, which waters' nearly free turns often give, count as real. The terms include the spin's multiplicity and the symmetry number, which for a complex and its clusters is that of its donors on the nearest ideal polyhedron, halved if it's chiral and its ligand isn't. A linear complex has the whole molecule's, if that is larger. Other forms, conformers and orbital degeneracy aren't counted. Solutes are at 1 mol/L, and water is the pure liquid.", "stand_ins": "So it searched again, with a closed-shell element standing in for the centre, for the outer waters of [MoF₂(OH)₂(H₂O)₂], and for the outer waters of [MoF₂(OH)(H₂O)₃]. DFT relaxed both results with the real element, and the second was taken if it was clearly lower or a new form.", "energies": "Final energies are single points by PySCF, in the def2-TZVPD basis with density fitting, in SMD's continuum of water at 25 °C, with SMD18's radii for Br and I and at least 2 Å for each metal. Elements past Kr have def2's scalar-relativistic core potentials, and there is no other relativity, no spin–orbit coupling and no counterpoise correction. The second continuum is C-PCM, with 1.2 times the van der Waals radii (1.32 Å for H, and at least 2.4 Å for metals) and no surface tensions. The values in a vacuum are on the same structures. There most ions with two or more negative charges don't bind their last electrons, which only the basis holds in. Open shells are unrestricted. Several fillings of the centre's open shell were tried where its levels lie close.", "water": "With outer waters, a water molecule's chemical potential is the step from (H₂O)₁₂ to (H₂O)₁₃, by the means of about 16 searches of each. Without them, it's that of one molecule in the continuum, at 55.34 mol/L.", "electrons": "The electron is at the standard hydrogen electrode, with H₂ gas at 1 bar calculated in the same method.", "properties": "Charges, spins and Wiberg's bond orders are of ωB97M-V's orbitals in SMD, in intrinsic atomic orbitals that are built on the free atoms' Hartree–Fock orbitals. The frontier levels are that calculation's too, where the lowest empty one is often a diffuse state, and the dipole is about the centre of mass.", "tests": "Of 464 species that were searched again with twice the starts, 13 came out over 14 kJ/mol lower with outer waters, which is 2.5 powers of ten in a constant, and 13 as much higher. The largest fall was 25 kJ/mol. Of 925 searches of outer waters on ions that had several, 1 ended over 25 kJ/mol above their middle one, or the lower of two. Such a stray is left out, but wouldn't be noticed in a complex with a ligand, which nearly always has only one. In 189 reactions with no outer waters, ωB97M-V/def2-QZVPPD was 2.9 kJ/mol from the main method on average (4.2% of their free energies' mean size). In 189 reactions with no outer waters, ωB97M-V by Psi4 was 0.9 kJ/mol from the main method on average (1.3% of their free energies' mean size).", "runs": "The runs below include those on rival forms, whose warnings needn't apply to the forms that are used."}, "results": [{"model": "with 12 outer waters", "equation": "[MoF₂(OH)₂(H₂O)₂] + H⁺ + e⁻ ⇌ [MoF₂(OH)(H₂O)₃]", "known_error": "Against 76 potentials that were measured, or follow from measured constants, ωB97M-V's values with 12 outer waters were 0.20 V off on average (34% of their mean size), with a mean error of +0.12. The other methods' average misses were: PBE0-D3(BJ) 0.19, r²SCAN-D4 0.31, CCSD(T) 0.08 (on 12). Between like-charged cases that differ only in the ion or the ligand, the 104 changes were off by 35% of their measured mean size, and 96% of the 83 of 0.2 V or more had the right sign. Within one oxidation state, the 46 changes were off by 14% of their measured mean size, and 100% of the 35 of 0.2 V or more had the right sign. The check of ωB97M-V, whose marks were 0.3 V, 50% and 85%, was passed. For the 4 with this case's charges, the mean error was +0.08. Too few have this ion or this ligand to give an error for those.", "scatter": "Independent searches of one solute's outer waters scatter by about 6 kJ/mol, which here is a standard deviation of about 0.08 in the value.", "standard potential against the hydrogen electrode, in V": {"ωB97M-V": 0.04, "PBE0-D3(BJ)": 0.0, "r²SCAN-D4": -0.3}, "agreement": "The 3 methods differ in sign, and span 0.34. They share the structures and the model of the water, whose errors aren't in that spread."}, {"model": "with no outer waters", "equation": "[MoF₂(OH)₂(H₂O)₂] + H⁺ + e⁻ ⇌ [MoF₂(OH)(H₂O)₃]", "known_error": "Against 76 potentials that were measured, or follow from measured constants, ωB97M-V's values with no outer waters were 0.47 V off on average (83% of their mean size), with a mean error of +0.43. The other methods' average misses were: PBE0-D3(BJ) 0.36, r²SCAN-D4 0.27, LC-ωPBE-D3(BJ) 0.44, CCSD(T) 0.29 (on 12). Between like-charged cases that differ only in the ion or the ligand, the 104 changes were off by 29% of their measured mean size, and 99% of the 83 of 0.2 V or more had the right sign. Within one oxidation state, the 46 changes were off by 18% of their measured mean size, and 100% of the 35 of 0.2 V or more had the right sign. The check of ωB97M-V, whose marks were 0.3 V, 50% and 85%, was missed. For the 4 with this case's charges, the mean error was +0.25. Too few have this ion or this ligand to give an error for those.", "standard potential against the hydrogen electrode, in V": {"ωB97M-V": -0.18, "PBE0-D3(BJ)": -0.28, "r²SCAN-D4": -0.57, "LC-ωPBE-D3(BJ)": -0.12}, "agreement": "The 4 methods agree in sign, and span 0.45, or 250% of ωB97M-V's value. They share the structures and the model of the water, whose errors aren't in that spread.", "in_another_continuum": {"ωB97M-V in C-PCM": -0.25}}], "change_per_unit_of_pH_V": -0.059, "free_energy's_parts_kJ_per_mol, with H₂ as the reductant": {"ωB97M-V energy in a vacuum": 90.7, "ωB97M-V SMD solvation": -91.5, "B3LYP-D4 nuclear motion, with spin and symmetry": 18.4, "total with no outer waters": 17.6, "ωB97M-V change to the model with outer waters": -21.9, "total with 12 outer waters": -4.3}, "species": [{"species": "[MoF₂(OH)₂(H₂O)₂]", "spin": "triplet", "spins_tried": ["triplet", "singlet"], "ωB97M-V_⟨S²⟩": 2.008, "coordination_number": 6, "shape": "distorted octahedral", "opposite_each_other": ["F and H₂O", "F and OH", "H₂O and OH"], "bonds_to_the_centre": [{"donor": "F", "B3LYP-D4_lengths_Å": [1.961, 1.978], "ωB97M-V_bond_orders": [0.56, 0.55]}, {"donor": "OH", "B3LYP-D4_lengths_Å": [1.906, 1.927], "ωB97M-V_bond_orders": [0.89, 0.82]}, {"donor": "H₂O", "B3LYP-D4_lengths_Å": [2.194, 2.291], "ωB97M-V_bond_orders": [0.29, 0.23]}], "ωB97M-V_charges_e": {"Mo": 1.77, "F, on average": -0.63, "OH, on average": -0.42, "H₂O, on average": 0.16}, "ωB97M-V_spin_on_the_centre": 1.84, "most_positive_proton": {"on": "O", "ωB97M-V_charge_e": 0.444, "B3LYP-D4_bond_length_Å": 0.973}, "ωB97M-V_levels_eV": {"highest filled": -8.467, "lowest empty": 0.223}, "ωB97M-V_dipole_D": 16.32, "ωB97M-V_SMD_solvation_energy_kJ_per_mol": -198.7, "B3LYP-D4_zero_point_energy_kJ_per_mol": 210.9, "symmetry_number": 0.5, "searched": {"relaxations by the learned potential": 264, "constitutions ranked by DFT": 21, "forms that DFT began to relax": 13}, "other_forms": [{"form": "[MoF₂(OH)₂(H₂O)]", "spin": "triplet", "shape": "trigonal bipyramidal", "donors": {"F": 2, "H₂O": 1, "OH": 2}, "free_energy_above_it_with_no_outer_waters_kJ_per_mol": {"ωB97M-V": 7.7, "PBE0-D3(BJ)": 1.1, "r²SCAN-D4": 7.9, "LC-ωPBE-D3(BJ)": 4.1}}, {"form": "[MoOF₂(H₂O)₃]", "spin": "singlet", "shape": "octahedral", "donors": {"F": 2, "O": 1, "H₂O": 3}, "free_energy_above_it_with_no_outer_waters_kJ_per_mol": {"ωB97M-V": 28.5, "PBE0-D3(BJ)": 50.0, "r²SCAN-D4": 63.8, "LC-ωPBE-D3(BJ)": 49.6}}], "B3LYP-D4_harmonic_wavenumbers_cm⁻¹": "93 102 142 149 153 162 189 201 211 232 247 293 364 395 409 443 462 506 521 590 606 651 689 793 933 1567 1602 3726 3729 3743 3746 3797 3822", "B3LYP-D4_atoms_Å": "Mo 0.000 0.000 0.000; F 0.292 1.718 0.900; F -1.402 -0.547 1.284; O -1.356 0.485 -1.249; O 1.553 -0.434 1.627; O 0.404 -1.838 -0.415; O 1.536 0.672 -1.416; H -1.048 0.856 -2.095; H 2.079 0.331 1.917; H 2.189 -1.143 1.434; H 1.078 -2.011 -1.094; H 2.032 -0.007 -1.905; H 2.199 1.301 -1.081", "its_clusters_with_outer_waters": [{"hydrogen_bonds_given_to_the_outer_waters": 5, "hydrogen_bonds_taken_from_them": 4, "ωB97M-V_charge_on_them_e": 0.22, "B3LYP-D4_bonds_to_the_centre_Å": {"F": [1.993, 1.995], "OH": [1.914, 1.933], "H₂O": [2.169, 2.216]}, "ωB97M-V_chemical_potential_less_that_with_no_outer_waters_kJ_per_mol": -17.0}], "the_first_cluster's_B3LYP-D4_atoms_Å": "Mo 0.000 0.000 0.000; F 1.356 1.443 -0.245; F -0.627 0.877 1.677; O -1.370 0.922 -0.968; O 1.765 -0.830 1.052; O -0.874 -1.628 0.566; O 0.688 -1.005 -1.794; H -1.303 0.871 -1.955; H 2.625 -0.658 0.573; H 1.720 -1.815 1.174; H -0.770 -2.424 0.020; H 0.800 -1.994 -1.702; H 1.541 -0.669 -2.185; O 1.448 2.291 -2.851; H 1.374 2.147 -1.883; H 0.641 1.864 -3.214; O -2.461 0.540 -5.776; H -1.996 0.449 -6.623; H -3.051 -0.230 -5.740; O 2.947 0.038 -2.810; H 2.536 0.927 -2.979; H 3.283 -0.281 -3.661; O -3.916 1.095 -0.024; H -4.507 1.206 -0.783; H -3.002 1.105 -0.407; O 1.668 -3.528 1.204; H 0.846 -3.958 1.568; H 2.420 -3.992 1.602; O -1.455 -4.851 -0.697; H -0.651 -4.463 -1.102; H -2.202 -4.255 -0.949; O 4.037 -0.361 -0.301; H 4.629 -1.129 -0.320; H 3.751 -0.233 -1.236; O 0.983 -3.625 -1.429; H 1.610 -4.071 -2.018; H 1.373 -3.672 -0.520; O -0.698 -4.620 1.910; H -1.049 -4.748 0.990; H -0.662 -5.508 2.297; O -0.757 0.714 -3.628; H -1.355 0.611 -4.406; H -0.357 -0.157 -3.460; O -3.619 -3.233 -1.317; H -3.684 -2.587 -0.566; H -3.434 -2.690 -2.098; O -3.614 -1.544 0.835; H -2.629 -1.552 0.867; H -3.828 -0.626 0.548"}, {"species": "[MoF₂(OH)(H₂O)₃]", "spin": "quartet", "spins_tried": ["quartet"], "ωB97M-V_⟨S²⟩": 3.757, "coordination_number": 6, "shape": "octahedral", "opposite_each_other": ["F and H₂O", "F and H₂O", "H₂O and OH"], "bonds_to_the_centre": [{"donor": "F", "B3LYP-D4_lengths_Å": [2.012, 2.013], "ωB97M-V_bond_orders": [0.51, 0.5]}, {"donor": "OH", "B3LYP-D4_lengths_Å": [2.034], "ωB97M-V_bond_orders": [0.62]}, {"donor": "H₂O", "B3LYP-D4_lengths_Å": [2.223, 2.227, 2.253], "ωB97M-V_bond_orders": [0.28, 0.27, 0.25]}], "ωB97M-V_charges_e": {"Mo": 1.5, "F, on average": -0.69, "H₂O, on average": 0.16, "OH": -0.61}, "ωB97M-V_spin_on_the_centre": 2.78, "most_positive_proton": {"on": "O", "ωB97M-V_charge_e": 0.439, "B3LYP-D4_bond_length_Å": 0.972}, "ωB97M-V_levels_eV": {"highest filled": -7.542, "lowest empty": 0.527}, "ωB97M-V_dipole_D": 20.71, "ωB97M-V_SMD_solvation_energy_kJ_per_mol": -290.2, "B3LYP-D4_zero_point_energy_kJ_per_mol": 234.1, "symmetry_number": 1, "searched": {"relaxations by the learned potential": 132, "constitutions ranked by DFT": 5, "forms that DFT began to relax": 6}, "B3LYP-D4_harmonic_wavenumbers_cm⁻¹": "36 62 86 104 114 116 134 145 154 161 180 182 187 323 339 345 406 433 448 466 479 529 594 605 617 728 1579 1587 1587 3730 3735 3741 3788 3806 3807 3814", "B3LYP-D4_atoms_Å": "Mo 0.000 0.000 0.000; F 1.875 -0.720 0.138; F -0.653 -1.600 -1.031; O -2.088 0.773 0.009; O -0.432 -1.115 1.909; O 0.687 1.773 1.151; O 0.305 1.019 -1.733; H -1.178 -0.802 2.448; H 0.078 2.531 1.177; H -2.273 1.449 -0.666; H 0.823 1.830 -1.619; H -2.415 1.142 0.847; H 0.947 1.616 2.075; H 0.311 -1.223 2.526", "its_clusters_with_outer_waters": [{"hydrogen_bonds_given_to_the_outer_waters": 7, "hydrogen_bonds_taken_from_them": 5, "ωB97M-V_charge_on_them_e": 0.09, "B3LYP-D4_bonds_to_the_centre_Å": {"F": [2.039, 2.042], "OH": [2.067], "H₂O": [2.173, 2.193, 2.225]}, "ωB97M-V_chemical_potential_less_that_with_no_outer_waters_kJ_per_mol": -38.9}], "the_first_cluster's_B3LYP-D4_atoms_Å": "Mo 0.000 0.000 0.000; F 1.476 -1.293 -0.566; F -1.344 -1.044 -1.123; O -1.616 1.304 0.704; O -0.393 -1.343 1.730; O 1.457 1.049 1.224; O 0.460 1.352 -1.494; H -1.326 -1.245 2.040; H 1.521 2.018 1.073; H -2.324 1.500 0.032; H -0.274 1.528 -2.120; H -1.344 2.185 1.093; H 1.441 0.831 2.188; H 0.177 -1.070 2.493; O -2.981 -0.598 2.199; H -2.629 0.252 1.851; H -3.358 -0.398 3.069; O -3.911 -1.073 -0.477; H -3.848 -1.014 0.497; H -2.966 -1.164 -0.753; O 3.681 -1.535 3.180; H 4.448 -1.109 3.591; H 3.797 -1.395 2.202; O 1.230 3.438 -0.071; H 1.912 3.978 -0.493; H 0.941 2.742 -0.740; O -0.871 3.689 1.620; H -0.066 3.774 1.053; H -0.538 3.656 2.530; O 4.523 1.347 -0.341; H 3.929 1.371 -1.137; H 4.129 1.976 0.281; O 5.568 -3.112 -0.543; H 6.111 -3.407 0.202; H 4.972 -2.422 -0.161; O 2.893 1.243 -2.513; H 2.984 1.998 -3.113; H 1.945 1.284 -2.179; O 3.886 -1.199 0.496; H 4.177 -0.286 0.250; H 2.977 -1.272 0.110; O -1.771 1.791 -3.200; H -1.824 2.684 -3.570; H -2.484 1.752 -2.522; O -3.581 1.539 -1.115; H -4.336 2.122 -0.947; H -3.891 0.613 -0.933; O 1.339 -0.275 3.539; H 2.221 -0.739 3.525; H 1.155 -0.044 4.461"}], "run_times": ["a search by a learned potential (OrbMol-v2, with a cheap continuum), with single points and forces by B3LYP-D4 in C-PCM water in PySCF, 3 runs (16 to 17 atoms): 148 to 315 s each on 8 vCPUs (AMD EPYC, Intel Xeon).", "relaxation of the likeliest forms by B3LYP-D4 in C-PCM water, in PySCF, 3 runs (13 to 17 atoms): 268 to 483 s each on 8 vCPUs (AMD EPYC, Intel Xeon).", "a search by a learned potential (OrbMol-v2, with a cheap continuum), with single points by B3LYP-D4 in C-PCM water in PySCF (3 atoms): 18 s on 8 vCPUs (AMD EPYC).", "relaxation of the likeliest forms by B3LYP-D4 in C-PCM water, in PySCF (3 atoms): 17 s on 4 vCPUs (AMD EPYC).", "vibrations by B3LYP-D4 in C-PCM water, in PySCF, 3 runs (2 to 10 atoms): 5 to 261 s each on 4 vCPUs (AMD EPYC, Intel Xeon).", "def2-TZVPD single points in PySCF, in four functionals in SMD water, and in ωB97M-V also in C-PCM and a vacuum, 12 runs (2 to 14 atoms): 5 to 354 s each on 4 vCPUs (AMD EPYC, Intel Xeon).", "vibrations by B3LYP-D4 in C-PCM water, in PySCF, 3 runs (13 to 14 atoms): 161 to 394 s each on 16 vCPUs (AMD EPYC, Intel Xeon).", "a search of outer waters by a learned potential (OrbMol-v2, with a cheap continuum), 2 runs (49 to 50 atoms): 499 to 898 s each on 32 vCPUs (AMD EPYC, Intel Xeon).", "relaxation with outer waters by B3LYP-D4 in C-PCM water, in PySCF, 4 runs (49 to 50 atoms): 815 to 1,391 s each on 16 vCPUs (AMD EPYC, Intel Xeon).", "a search of outer waters by a learned potential (OrbMol-v2, with a cheap continuum), with a closed-shell stand-in for the centre, 2 runs (49 to 50 atoms): 1,105 to 1,470 s each on 32 vCPUs (AMD EPYC, Intel Xeon).", "vibrations with outer waters by B3LYP-D4 in C-PCM water, in PySCF, 6 runs (49 to 50 atoms): 1,193 to 1,616 s each on 32 vCPUs (AMD EPYC, Intel Xeon).", "def2-TZVPD single points in PySCF, in three functionals in SMD water, 2 runs (49 to 50 atoms): 916 to 1,536 s each on 16 vCPUs (AMD EPYC, Intel Xeon).", "relaxation by B3LYP-D4 in C-PCM water, in PySCF (2 atoms): 17 s on 4 vCPUs (AMD EPYC)."]}